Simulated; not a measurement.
{"formula": "Ba2VO(PO4)2", "space_group": "C2/c", "property": "band gap", "method": {"name": "HSE06, without phonons or spin–orbit coupling", "program": "dft", "known_error": "In our tests on seven magnetic oxides of Ti or V, HSE06's gap was 0.9 to 2.2 eV wider than the measured one."}, "notes": ["The least direct gap is taken within one spin.", "Excitations within a partly filled d shell can absorb light far below this gap.", "Coordinates of k are in the reciprocal axes of the conventional cell.", "The remaining notes are on the crystal's structure and ground state.", "A measured crystal that otherwise matches it is reported with a distortion to a lower symmetry, which the calculated one lacks.", "r²SCAN+U can choose the wrong magnetic order, or give one to a crystal that really has none.", "A U can give moments to a compound with one d electron that really has none, as it does the metal SrVO₃, and VO₂, whose ions really pair."], "caution": "The crystal's structure or ground state is in some doubt; see the notes after the results.", "structure": {"cell": {"a": 17.633, "b": 5.483, "c": 9.453, "beta": 110.28}, "sites": [["Ba", "8f", 0.1628, 0.0183, 0.3271], ["V", "4e", 0, 0.5655, 0.25], ["P", "8f", 0.1306, 0.4688, 0.5743], ["O", "4e", 0, 0.8626, 0.25], ["O", "8f", 0.0556, 0.401, 0.4351], ["O", "8f", 0.1037, 0.4868, 0.7149], ["O", "8f", 0.1694, 0.29, 0.0582], ["O", "8f", 0.1909, 0.2572, 0.6016]], "relaxed_in": "r²SCAN+U (U = 1 eV on V)", "starting_structure": "a calculated one from the Materials Project"}, "values": {"band_gap_eV": 3.96, "gap_type": "indirect, but nearly direct", "valence_top_at": "Γ", "conduction_bottom_at": "zone-boundary point k = (1, 0, 0)", "least_direct_gap_eV": 3.98, "least_direct_gap_at": "zone-boundary point k = (1, 0, 0)", "sizes_of_the_largest_moments_within_atomic_spheres_μB": {"V": 0.71}}, "ground_state": {"method": "r²SCAN+U", "program": "dft", "energy_above_hull_meV_per_atom": 0, "band_gap_eV": 2.3, "magnetic_order": "ferromagnetic", "kind_of_order_is_decided_in_this_method": false}, "notes_on_the_results": {"notes": ["Both edges belong to the majority spin.", "The remaining notes are on the crystal's structure and ground state.", "The magnetic order is undecided, since the lowest states are too close to rank with confidence."]}, "run_times": {"this_property": ["HSE06 single point with band energies (28 atoms, 16 k-points, bands at 1 k-point, spin-polarised): 42 s on 16 vCPUs (AMD EPYC)."]}}